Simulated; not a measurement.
{"formula": "LaAg3P2S8", "space_group": "C2/c", "property": "point defect", "of": {"defect": "Mn on La's site"}, "method": {"name": "r²SCAN supercell at one k-point, searched from several starting structures in PBEsol, corrected for its size, and set against HSE06's band edges", "program": "VASP 6.6.1, with our DFT code for the band edges and the permittivity, and pydefect 0.10.1 for the correction", "known_error": "Twenty-nine levels of Ti to Cu, nearly all in tetrahedral semiconductors, were 0.2 eV from measured ones on average, but both in gaps of over 3.5 eV were 0.8 too high; formation energies were 0.5 eV off for Schottky and Frenkel pairs, nearly all in halides, and a like calculation of neutral oxygen vacancies was 0.8 eV off."}, "notes": ["Charges from +4 to −2 were calculated, in a supercell of 56 atoms whose images lie 9.5 Å apart. There, at one mean-value k-point, away from Γ, VASP relaxed 44 defect structures with PBEsol, and then, with r²SCAN, the best at each charge that the defect held. A relaxation stops, often at its first step in the second functional, once it is predicted to gain under 4 meV more in the first or 8 meV in the second, and that gain is counted. One that runs out of steps may have up to 50 meV left. The size correction (after Kumagai and Oba) uses a static permittivity of 7.1 to 12.4 by axis.", "Only the nearest neighbours are listed, so longer bonds may be left out.", "The remaining notes are on the crystal's structure and ground state.", "r²SCAN puts Cu's and Ag's filled d levels too high, so such a compound's gap is typically 0.6 to 1.1 eV too narrow, and can close."], "caution": "Some of these results are doubtful; see the notes after them.", "values": {"stable_charges": null, "transition_levels": null, "formation_energy_with_fermi_level_at_valence_band_top_eV": null, "formation_energy_with_fermi_level_in_mid_gap_eV": null}, "structure": {"cell": {"a": 16.995, "b": 9.477, "c": 9.63, "beta": 123.26}, "sites": [["Ag", "4e", 0, 0.0688, 0.25], ["Ag", "8f", 0.1488, 0.1105, 0.7663], ["La", "4e", 0, 0.4631, 0.25], ["P", "8f", 0.1003, 0.2504, 0.0679], ["S", "8f", 0.0402, 0.3131, 0.5756], ["S", "8f", 0.1256, 0.0516, 0.0173], ["S", "8f", 0.1391, 0.2494, 0.3094], ["S", "8f", 0.172, 0.3988, 0.0269]], "relaxed_in": "r²SCAN", "starting_structure": "a guess, made by putting other elements into another crystal's structure, and relaxing or resizing it with learned potentials"}, "ground_state": {"method": "r²SCAN", "program": "our DFT code", "energy_above_hull_meV_per_atom": 12, "magnetic_order": "none"}, "notes_on_the_results": {"notes": ["The band edges are HSE06's, by our DFT code, 3.0 eV apart. Aligned by the mean electrostatic potential, HSE06's valence-band top lies 0.47 eV below r²SCAN's, and its conduction-band bottom 0.27 eV above r²SCAN's, whose gap is 2.30 eV with the supercell's settings. Unless it is said below, a deep level stays put while those edges move, so its depth changes by that edge's shift.", "The defect's levels aren't settled, since at a charge of +4 the whole cell rearranged. Started from the same rearrangement, the perfect supercell gains nothing that matters in PBEsol, so the rearrangement is the defect's own, and reaches too far for this cell.", "The study goes on without counting those runs of the defect, so none of the numbers below is settled. That leaves no calculated state at a charge of +4, though one there may be stable. It may lie far lower, so any formation energy below may be far too high, and any charge beyond those that were calculated is a guess. As the Fermi level rises through the gap, the defect's charge goes from 0 to −1. (0/−1) lies 0.80 eV above the valence-band top and 2.24 eV below the conduction-band bottom.", "At a charge of 0, with four unpaired electrons and 92% of the atoms' spin on one Mn, it has 5 S at 2.40 to 2.62 Å, where La had 8 S at 2.92 to 3.16 Å (of which 3 S are now 3.36 to 3.98 Å away), and lies 0.8 Å off the site, and one Ag atom has moved 0.8 Å off its site. At a charge of −1, with five unpaired electrons and 97% of the atoms' spin on one Mn, it has 6 S at 2.60 to 3.04 Å, where La had 8 S at 2.92 to 3.16 Å (of which 2 S are now 3.21 to 3.77 Å away), and lies 0.4 Å off the site.", "Formation energy, not settled: −0.07 eV with the Fermi level in mid-gap (0.65 eV at the valence-band top and −1.59 eV at the conduction-band bottom), under the conditions of growth that favour the defect most, with chemical potentials, counted from the elements at 0 K, of −2.49 eV for Mn and −7.13 eV for La, in equilibrium with elemental S, solid LaPS₄ from the Materials Project and solid MnPS₃ from the Materials Project. Where the energy is below zero, the defect would form until it had moved the Fermi level. These energies put the crystal 12 meV per atom above its competing phases of other formulas, which is within the functional's error, so it is taken as level with them, which narrows the chemical potentials' range or fixes them.", "At a charge of 0 the defect can capture an electron from the conduction-band bottom, which frees 2.24 eV. Its luminescence isn't settled, since its levels aren't, so these numbers are only for information. The atoms then move, by 9.8 amu^½ Å in mass-weighted distance, and give 0.56 eV to phonons, so the emission peaks at 1.68 eV. Of that relaxation, 0.15 eV is the correction for the cell's size, mostly for the ions' polarisation beyond it. The motion and its forces are only those within the cell. By the forces that set off that motion, the phonons' mean energy is 29 meV, and so the Huang–Rhys factor is 19. That makes the band 0.30 eV wide at half its height in the cold, and 0.42 eV at 300 K. The two states' parabolas cross 1.3 eV up, which is the classical barrier to capture without light. Any error in HSE06's gap passes into these energies.", "At a charge of +4 and +2 at least one starting structure didn't settle, or rearranged the whole cell, and is left out. Where Mn has a partly filled d or f shell, its levels are less sure, since r²SCAN misplaces such a shell. Much of the conduction-band bottom lies on La, whose 4f levels r²SCAN misplaces, so the defect's levels are less sure than usual. At a charge of +1 the defect misses being stable only because an empty level with a wide orbital is taken to move with the valence-band top. If that level is really the defect's own, the defect may turn positive in the gap after all."]}, "run_times": {"this_property": ["Our DFT code, r²SCAN single point (28 atoms, 16 k-points): 10 s on 4 vCPUs (AMD EPYC).", "Our DFT code, HSE06 single point with band energies (28 atoms, 16 k-points, bands at 4 k-points): 3.6 min on 32 vCPUs (Intel Xeon).", "Our DFT code, r²SCAN single point with band energies (28 atoms, 3×3×3 k-mesh, bands at 4 k-points): 15 s on 16 vCPUs (Intel Xeon).", "Our DFT code, r²SCAN DFPT Γ-point phonons, permittivity and Born charges with their ground state (28 atoms, 3×3×3 k-mesh, further k-points of its own for the field's response): 4.0 min on 16 vCPUs (Intel Xeon).", "pydefect, finite-size charge corrections, 44 runs: 1 to 4 s each on 4 vCPUs, summing to 93 s.", "Its runs, timed or not, include those on the perfect crystal, and any on an element, but not those behind its hull of competing phases."]}}